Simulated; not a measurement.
{"formula": "Hf3GeO8", "space_group": "I-42m", "property": "Seebeck coefficient against doping and temperature", "of": {"carriers": "electrons"}, "method": {"name": "Boltzmann equation at a constant relaxation time, on HSE06's bands with spin–orbit coupling, as our own script fitted them to its levels and r²SCAN's", "program": "The DFT code and BoltzTraP2 26.3.1"}, "notes": ["BoltzTraP2 interpolated the bands from 209 k-points that symmetry leaves distinct, and misses further points near the edges by about 1 meV.", "Each mass is that of one parabolic band with as many electrons and the same conductivity or Seebeck coefficient.", "The values without an axis are for grains of all orientations side by side.", "While one sign of carrier conducts, the coefficient depends on how the relaxation time changes with energy, and not on its length. The second set of values has scattering in proportion to the density of states, which in doped crystals missed measurements by more, nearly always falling short, and sometimes had the wrong sign.", "Doping only moves the Fermi level in the static crystal's bands, which is crude at 10²¹ per cm³. Phonon drag and polarons are left out, and whether the crystal can be so doped or so heated isn't calculated.", "The remaining notes are on the crystal's structure and ground state.", "The gap in r²SCAN is typically 20 to 30% too narrow, by our tests."], "caution": "Some of these results are doubtful; see the notes after them.", "values": {"net_doping_per_cm3": [1e+18, 1e+19, 1e+20, 1e+21], "seebeck_coefficient_microvolt_per_K": {"300 K": [-667, -469, -278, -122], "600 K": [-773, -575, -378, -192], "900 K": [-818, -620, -422, -227]}, "seebeck_coefficient_with_scattering_by_density_of_states_microvolt_per_K": {"300 K": [-574, -377, -192, -54], "600 K": [-692, -494, -298, -125], "900 K": [-756, -557, -360, -173]}, "seebeck_coefficient_by_axis_microvolt_per_K": {"a": {"300 K": [-668, -470, -278, -121], "600 K": [-775, -577, -380, -194], "900 K": [-822, -623, -425, -231]}, "c": {"300 K": [-665, -468, -278, -125], "600 K": [-768, -570, -373, -185], "900 K": [-809, -611, -413, -217]}}, "conductivity_over_relaxation_time_1e18_per_ohm_m_s": {"300 K": [0.02, 0.2, 2.0, 17], "600 K": [0.016, 0.16, 1.6, 14], "900 K": [0.013, 0.13, 1.2, 12]}, "conductivity_over_relaxation_time_by_axis_1e18_per_ohm_m_s": {"a": {"300 K": [0.021, 0.21, 2.1, 18], "600 K": [0.017, 0.16, 1.6, 15], "900 K": [0.013, 0.13, 1.3, 12]}, "c": {"300 K": [0.019, 0.19, 1.8, 16], "600 K": [0.014, 0.14, 1.4, 13], "900 K": [0.011, 0.11, 1.1, 10]}}, "fermi_level_above_the_conduction_band_bottom_eV": {"300 K": [-0.13, -0.07, 0.0, 0.08], "600 K": [-0.33, -0.21, -0.09, 0.04], "900 K": [-0.56, -0.38, -0.2, -0.01]}, "conductivity_mass_in_electron_masses": {"300 K": [1.4, 1.4, 1.4, 1.6], "600 K": [1.8, 1.8, 1.8, 2.0], "900 K": [2.2, 2.2, 2.3, 2.4]}, "seebeck_mass_in_electron_masses": {"300 K": [3.8, 3.9, 4.0, 4.6], "600 K": [4.4, 4.4, 4.4, 4.5], "900 K": [4.1, 4.1, 4.1, 4.0]}, "highest_power_factor_over_relaxation_time_1e10_W_per_m_K2_s": {"300 K": 26, "600 K": 52, "900 K": 60}, "doping_at_that_power_factor_per_cm3": {"300 K": 1e+21, "600 K": 1e+21, "900 K": 1e+21}, "seebeck_coefficient_at_that_power_factor_microvolt_per_K": {"300 K": -122, "600 K": -192, "900 K": -227}, "gap_of_these_bands_eV": 6.36}, "structure": {"cell": {"a": 4.984, "c": 10.442}, "sites": [["Hf", "2a", 0, 0, 0], ["Hf", "4d", 0, 0.5, 0.25], ["Ge", "2b", 0, 0, 0.5], ["O", "8i", 0.1966, 0.1966, 0.1599], ["O", "8i", 0.2148, 0.2148, 0.4113]], "relaxed_in": "r²SCAN", "starting_structure": "a calculated one from the Materials Project"}, "ground_state": {"method": "r²SCAN", "program": "dft", "energy_above_hull_meV_per_atom": 12, "magnetic_order": "none"}, "notes_on_the_results": {"notes": ["The bands are r²SCAN's, corrected by a fit to HSE06's own levels at 50 k-points. Near the edges the fit misses a point that is left out of it by about 12 meV, on average.", "The bands have a gap of 6.36 eV, against a gap of 5.19 eV in r²SCAN with spin–orbit coupling.", "Within 0.3 eV of their bottom, the conduction bands have minima at a point near k = (0.52, 0, 0) (4 valleys, with one spin), at the zone-boundary point k = (0.5, 0.5, 0) (2 valleys, 0.01 eV higher), at the zone-boundary point k = (0.5, 0.5, 0.5) (2 valleys, 0.10 eV higher), at a point near k = (0.31, 0.31, 1) (4 valleys, with one spin, 0.10 eV higher) and further off at other points. Here k is in the reciprocal axes of the conventional cell. Valleys with a barrier of under 15 meV between them count as one. Where the coupling parts the spins, a valley that is named for a point may lie beside it.", "The highest power factor is sought among the dopings of 10¹⁷ to 10²¹ per cm³ that give the coefficient the carriers' own sign, and leave the Fermi level within 0.5 eV of the gap. At 300, 600 and 900 K it is still rising at one of those limits."], "on_the_method": {"known_error": "In our only tests with gaps over 1 eV in r²SCAN, on three oxides and TiCoSb, whose gaps reach 2.2 eV, it fell short of all 14 measured coefficients, typically by a third."}}, "run_times": {"this_property": ["r²SCAN+SOC single point with band energies, 5 runs (12 atoms, 75 k-points): from 11 s (bands at 15 k-points) to 31 s (bands at 76 k-points) on 16 vCPUs, summing to 1.8 min.", "r²SCAN+SOC single point with band energies (12 atoms, 75 k-points, bands at 8 k-points): 31 s on 4 vCPUs (AMD EPYC).", "Gaussian-process model of a hybrid's correction to the bands, 4 runs: 2 to 4 s each on 4 vCPUs (AMD EPYC), summing to 11 s.", "HSE06+SOC single point with band energies, 3 runs (12 atoms, 32 k-points, light settings): from 2.0 min (bands at 12 k-points) to 2.9 min (bands at 18 k-points) on 16 vCPUs (AMD EPYC), summing to 6.9 min.", "BoltzTraP2, band interpolation and Boltzmann transport (12 atoms, 22 bands, 209 irreducible k-points): 18 s on 4 vCPUs (AMD EPYC).", "BoltzTraP2, band interpolation and search for valleys (12 atoms, 22 bands, 209 irreducible k-points): 5 s on 4 vCPUs (AMD EPYC).", "Together these used 2.4 vCPU-hours."]}}